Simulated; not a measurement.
{"material": "amorphous SiO₂/largely crystalline HfO₂ with an oxide layer of 75% Pm and 25% Mg", "family": "dipole layers between amorphous silica and largely crystalline hafnia", "design": {"dopant": "Pm", "codopant": "Mg", "share": 25}, "added_cations_1e14_per_cm2": {"Mg": 1.81, "Pm": 5.44}, "method": "Learned potentials made this structure. NEP89 quenched the two films, and PET-MAD relaxed them, and then, with every mass set to 25 u, melted the middle of the stack at 5000 K, held it at 3200 K for 4.5 ps, cooled it to 1400 K in 9 ps and then to 100 K, and relaxed it. r²SCAN in our DFT code at 500 eV (PAW, Γ point, dipole correction) then relaxed it for up to 12 steps, towards 0.12 eV/Å. Atoms tagged 0 stayed where the potentials put them, and those tagged 2 moved as one body. The undoped stacks' and crystalline oxides' values were calculated beforehand in our DFT code, with the same PAW files. A threshold shift is the vacuum step of a blank, which is the same stack with a layer of HfO₂, less this stack's. The learned potential is poor for open 4f shells, so it melted La in place of Pm, and only the DFT relaxation tells the two apart. There Pm is trivalent, with its 4f electrons held in the core, so their levels are left out of the gap.", "check_against_measurements": "This method missed its check: for six elements, differences between mean shifts were 0.32 V off, where 0.25 was allowed and predicting no change gives 0.44. That supports a large change's direction, and not its size. The other quantities are unchecked. No measured shift was compared for Pm.", "limits": "There is no silicon channel, gate metal or fixed charge, and the layer was put at the interface by hand. The potentials have no explicit long-range electrostatics. PET-MAD's energies favour large dipoles more than r²SCAN's do, so it probably exaggerates differences between layers. The slab's free faces can set its gap. The melt's height is fixed by an assumed volume for each oxide, which the added thickness mostly repeats.", "note": "This is one small glass. Its step scatters from glass to glass by 0.6 to 1.2 V, depending on the layer, so only the mean of many is a prediction. A state's shares are as our DFT code divides it among the atoms, and another division would give other shares.", "caution": "Some of these results are doubtful; see the notes after them.", "zero_of_the_shifts": "The blank only adds HfO₂ to HfO₂, which should shift nothing, yet its vacuum step lies 0.26 ± 0.05 V from that of the stack with no layer, for an unknown cause. So the zero of these shifts is unsure by about that much, and those from the blank were mostly more negative than the measured ones.", "threshold_shift_of_all_cells_V": {"mean": -0.619, "standard_error": 0.078, "cells": 128, "mean_from_the_stack_with_no_layer": -0.355}, "r2SCAN": {"vacuum_step_hafnia_less_silica_eV": -1.785, "slab_gap_eV": 4.191, "highest_filled_state_shares": {"O": 0.94, "Si": 0.01, "Hf": 0.03, "Pm": 0.01, "Mg": 0.0}, "lowest_empty_state_shares": {"O": 0.46, "Si": 0.0, "Hf": 0.54, "Pm": 0.0, "Mg": 0.0}, "threshold_shift_V": 0.008, "largest_force_left_eV_per_angstrom": 0.091, "dopants": {"Mg": {"effective_coordination_number": 4.26, "oxygen_bond_angstrom": 2.043, "share_of_its_oxygens_on_Si": 0.89, "share_of_its_oxygens_on_Hf": 0.33}, "Pm": {"effective_coordination_number": 5.11, "oxygen_bond_angstrom": 2.354, "share_of_its_oxygens_on_Si": 0.63, "share_of_its_oxygens_on_Hf": 0.56}}, "Si_O_Si_bridges": 39, "oxygens_on_one_Si": 18, "O_O_bonds": 0}, "structure_from_the_learned_potentials": {"cell_angstrom": [10.5, 10.5, 30.0], "elements": "O O Si O Si Si Si O O O O Si O O O O O O O Si O Si O Si O Si Si O O Si O Si O O O O O Si O O Si O Si Si O O Si O O O O Si Si O O O Si O Si O O O O O O O O Si O Si Si O O O O O Hf O O Hf Hf Hf O O Hf O O O O O Hf O O Hf Hf Hf Hf O O O O O Hf O Hf O O O Hf O O O O O O O Hf Hf Hf Hf Hf O Hf Hf O O O O O O Hf O O Hf O O O Hf O O Hf O O O Pm O O Pm Mg O Mg Pm Pm O O Pm O O O O O O Pm", "tags": "1010111001001001011010101001001001000011101110100000010011100111011000101121211111112112222112121211112112212112222211111121211111112111122111111111111111111111111", "positions_angstrom": [[3.6, 1.153, 10.231], [4.858, 1.587, 7.935], [5.035, 6.906, 9.782], [4.294, 5.002, 7.014], [0.57, 4.575, 11.648], [3.898, 0.686, 11.772], [9.017, 7.602, 15.312], [9.667, 4.363, 6.418], [8.791, 8.791, 8.561], [0.399, 3.403, 12.715], [9.619, 6.216, 8.081], [8.195, 3.984, 7.039], [4.431, 5.966, 10.96], [8.882, 0.385, 5.467], [7.023, 5.058, 6.683], [2.187, 4.68, 11.422], [2.601, 3.229, 6.202], [2.683, 10.287, 12.365], [10.279, 4.342, 10.275], [2.325, 1.642, 6.303], [3.406, 4.707, 15.73], [7.65, 1.052, 6.312], [2.181, 5.992, 17.962], [9.894, 7.629, 8.818], [7.632, 9.405, 11.819], [5.708, 5.776, 7.27], [1.197, 8.036, 6.542], [0.124, 6.03, 12.337], [0.794, 8.129, 8.139], [0.125, 5.529, 6.988], [5.825, 8.074, 10.516], [8.999, 10.402, 8.567], [2.305, 1.253, 7.906], [7.576, 6.953, 15.879], [0.942, 1.291, 5.56], [7.701, 0.554, 7.864], [5.988, 5.991, 8.858], [3.509, 1.893, 8.813], [5.242, 10.25, 11.776], [2.003, 9.304, 14.874], [3.105, 5.946, 11.857], [0.524, 9.231, 5.689], [6.143, 8.859, 11.905], [8.228, 0.015, 16.17], [2.247, 7.31, 11.661], [8.339, 3.732, 8.635], [4.348, 5.715, 14.82], [3.242, 3.494, 8.822], [4.696, 9.592, 7.379], [5.389, 7.23, 6.609], [7.774, 2.646, 6.26], [4.857, 0.524, 6.677], [4.173, 8.086, 7.286], [7.988, 3.513, 11.338], [3.883, 7.493, 8.78], [3.593, 0.827, 5.694], [8.626, 4.409, 10.123], [5.796, 5.055, 14.467], [0.622, 7.502, 11.767], [1.544, 5.079, 7.648], [6.196, 0.616, 5.779], [0.456, 8.888, 12.681], [4.204, 2.006, 12.6], [10.319, 7.672, 10.396], [0.556, 6.672, 5.921], [9.136, 0.523, 10.016], [5.939, 7.924, 13.195], [10.387, 0.167, 6.047], [2.803, 8.039, 6.426], [2.924, 4.26, 7.417], [1.549, 9.948, 13.482], [10.269, 0.291, 7.657], [4.869, 2.678, 21.267], [8.276, 0.894, 21.699], [5.936, 4.43, 22.71], [9.065, 9.279, 15.403], [1.661, 6.176, 23.686], [4.898, 6.197, 21.233], [4.342, 2.566, 17.96], [1.402, 5.962, 19.859], [6.966, 4.14, 15.954], [5.024, 1.15, 16.787], [8.81, 7.521, 13.696], [8.347, 7.849, 21.72], [9.346, 0.928, 23.464], [6.156, 0.656, 18.565], [9.99, 10.124, 19.931], [5.934, 0.929, 22.717], [8.132, 2.677, 23.811], [2.99, 7.928, 23.648], [6.824, 6.182, 22.091], [7.315, 9.518, 20.1], [3.037, 4.415, 19.877], [1.661, 9.673, 23.69], [3.888, 7.911, 21.785], [6.824, 2.679, 22.092], [1.447, 2.746, 19.842], [8.13, 6.172, 23.807], [7.476, 5.955, 20.0], [0.799, 0.832, 13.887], [10.382, 6.949, 15.842], [10.137, 5.658, 18.877], [9.348, 4.428, 23.451], [3.31, 1.484, 15.634], [8.225, 0.916, 19.489], [2.986, 0.926, 23.637], [10.409, 2.67, 22.748], [5.705, 7.742, 18.243], [6.824, 9.68, 22.095], [8.351, 4.416, 21.741], [2.433, 6.251, 21.767], [8.13, 9.674, 23.817], [10.408, 6.175, 22.751], [10.408, 9.674, 22.76], [5.934, 7.93, 22.718], [0.621, 4.423, 24.524], [3.95, 4.435, 21.809], [3.845, 1.002, 21.806], [5.213, 9.433, 19.026], [8.952, 4.218, 19.783], [9.613, 2.419, 14.017], [3.271, 8.344, 19.741], [9.346, 7.928, 23.46], [7.13, 6.428, 18.058], [2.988, 4.43, 23.636], [1.727, 3.225, 17.928], [0.582, 7.789, 20.232], [2.454, 9.643, 21.854], [8.664, 1.047, 12.974], [6.66, 10.149, 15.84], [3.676, 4.343, 17.825], [4.904, 9.746, 21.121], [0.621, 0.928, 24.533], [9.124, 8.321, 19.867], [7.436, 2.739, 20.071], [4.14, 9.862, 17.391], [0.471, 4.317, 20.674], [1.66, 2.675, 23.684], [0.62, 7.922, 24.532], [8.582, 7.78, 18.127], [1.543, 9.609, 19.858], [8.222, 4.51, 17.587], [2.484, 0.946, 20.011], [2.437, 2.697, 21.828], [2.686, 2.972, 13.981], [9.929, 2.377, 19.315], [4.444, 7.19, 15.438], [2.628, 8.063, 16.76], [9.015, 9.545, 13.151], [1.381, 9.636, 17.9], [6.089, 8.274, 15.182], [7.595, 5.816, 12.73], [7.401, 1.255, 11.123], [6.316, 2.384, 15.879], [8.135, 5.884, 10.531], [1.155, 0.964, 16.444], [8.637, 0.119, 17.717], [8.486, 4.087, 14.552], [9.049, 1.322, 15.633], [3.479, 5.642, 13.405], [0.656, 3.029, 15.345], [5.604, 5.064, 17.345], [0.115, 4.843, 16.724]]}, "structure_after_r2SCAN": {"cell_angstrom": [10.5, 10.5, 30.0], "elements": "O O Si O Si Si Si O O O O Si O O O O O O O Si O Si O Si O Si Si O O Si O Si O O O O O Si O O Si O Si Si O O Si O O O O Si Si O O O Si O Si O O O O O O O O Si O Si Si O O O O O Hf O O Hf Hf Hf O O Hf O O O O O Hf O O Hf Hf Hf Hf O O O O O Hf O Hf O O O Hf O O O O O O O Hf Hf Hf Hf Hf O Hf Hf O O O O O O Hf O O Hf O O O Hf O O Hf O O O Pm O O Pm Mg O Mg Pm Pm O O Pm O O O O O O Pm", "tags": "1010111001001001011010101001001001000011101110100000010011100111011000101121211111112112222112121211112112212112222211111121211111112111122111111111111111111111111", "positions_angstrom": [[3.595, 1.154, 10.232], [4.858, 1.587, 7.935], [5.026, 6.902, 9.773], [4.294, 5.002, 7.014], [0.563, 4.57, 11.596], [3.851, 0.68, 11.775], [8.913, 7.538, 15.18], [9.667, 4.363, 6.418], [8.791, 8.791, 8.561], [0.432, 3.389, 12.666], [9.619, 6.216, 8.081], [8.195, 3.984, 7.039], [4.448, 5.948, 10.957], [8.882, 0.385, 5.467], [7.023, 5.058, 6.683], [2.152, 4.681, 11.243], [2.601, 3.229, 6.202], [2.712, 10.154, 12.33], [10.202, 4.336, 10.276], [2.325, 1.642, 6.303], [3.31, 4.597, 15.603], [7.65, 1.052, 6.312], [2.049, 5.982, 17.763], [9.894, 7.629, 8.818], [7.593, 9.383, 11.742], [5.708, 5.776, 7.27], [1.197, 8.036, 6.542], [0.178, 6.003, 12.341], [0.794, 8.129, 8.139], [0.125, 5.529, 6.988], [5.748, 8.124, 10.479], [8.999, 10.402, 8.567], [2.305, 1.253, 7.906], [7.455, 6.914, 15.73], [0.942, 1.291, 5.56], [7.701, 0.554, 7.864], [5.988, 5.991, 8.858], [3.509, 1.893, 8.813], [5.268, 10.334, 11.78], [1.869, 9.31, 14.855], [3.063, 5.912, 11.762], [0.524, 9.231, 5.689], [6.096, 8.88, 11.865], [8.127, -0.028, 16.007], [2.246, 7.306, 11.581], [8.339, 3.732, 8.635], [4.218, 5.658, 14.719], [3.242, 3.494, 8.822], [4.696, 9.592, 7.379], [5.389, 7.23, 6.609], [7.774, 2.646, 6.26], [4.857, 0.524, 6.677], [4.173, 8.086, 7.286], [7.939, 3.4, 11.333], [3.883, 7.493, 8.78], [3.593, 0.827, 5.694], [8.554, 4.357, 10.154], [5.684, 5.045, 14.356], [0.622, 7.472, 11.74], [1.544, 5.079, 7.648], [6.196, 0.616, 5.779], [0.436, 8.864, 12.639], [3.99, 1.987, 12.654], [10.278, 7.633, 10.396], [0.556, 6.672, 5.921], [9.151, 0.524, 10.009], [5.882, 7.909, 13.13], [10.387, 0.167, 6.047], [2.803, 8.039, 6.426], [2.924, 4.26, 7.417], [1.522, 9.93, 13.412], [10.269, 0.291, 7.657], [4.739, 2.62, 21.115], [8.149, 0.831, 21.54], [5.807, 4.371, 22.545], [8.97, 9.219, 15.264], [1.532, 6.118, 23.522], [4.775, 6.14, 21.072], [4.218, 2.519, 17.86], [1.292, 5.924, 19.682], [6.859, 4.068, 15.803], [4.871, 1.1, 16.662], [8.742, 7.44, 13.562], [8.212, 7.793, 21.567], [9.218, 0.869, 23.3], [6.011, 0.592, 18.422], [9.861, 10.055, 19.777], [5.806, 0.871, 22.552], [8.004, 2.619, 23.646], [2.862, 7.869, 23.483], [6.695, 6.124, 21.927], [7.196, 9.456, 19.941], [2.927, 4.388, 19.72], [1.533, 9.615, 23.525], [3.754, 7.852, 21.626], [6.696, 2.62, 21.927], [1.327, 2.698, 19.678], [8.002, 6.113, 23.642], [7.387, 5.906, 19.837], [0.814, 0.853, 13.766], [10.253, 6.855, 15.732], [10.017, 5.621, 18.736], [9.219, 4.37, 23.287], [3.12, 1.459, 15.596], [8.107, 0.86, 19.323], [2.858, 0.867, 23.473], [10.281, 2.611, 22.584], [5.618, 7.657, 18.129], [6.696, 9.621, 21.93], [8.227, 4.357, 21.58], [2.306, 6.196, 21.606], [8.001, 9.615, 23.653], [10.28, 6.117, 22.586], [10.28, 9.615, 22.595], [5.805, 7.871, 22.554], [0.493, 4.364, 24.36], [3.825, 4.378, 21.654], [3.708, 0.943, 21.639], [5.106, 9.353, 18.87], [8.857, 4.153, 19.637], [9.52, 2.441, 13.877], [3.129, 8.286, 19.562], [9.218, 7.869, 23.296], [7.049, 6.367, 17.89], [2.86, 4.371, 23.472], [1.59, 3.223, 17.792], [0.463, 7.738, 20.075], [2.323, 9.58, 21.696], [8.664, 0.976, 12.897], [6.561, 10.109, 15.695], [3.584, 4.294, 17.69], [4.774, 9.679, 20.964], [0.492, 0.869, 24.369], [9.0, 8.246, 19.715], [7.313, 2.686, 19.914], [4.078, 9.733, 17.194], [0.36, 4.272, 20.52], [1.532, 2.616, 23.52], [0.491, 7.864, 24.367], [8.466, 7.754, 17.964], [1.404, 9.572, 19.694], [8.172, 4.456, 17.39], [2.362, 0.896, 19.873], [2.31, 2.649, 21.671], [2.511, 2.961, 13.987], [9.813, 2.31, 19.191], [4.262, 7.13, 15.355], [2.517, 8.072, 16.666], [8.976, 9.474, 13.052], [1.293, 9.664, 17.747], [5.927, 8.239, 15.112], [7.452, 5.785, 12.744], [7.424, 1.176, 11.105], [6.172, 2.328, 15.759], [8.017, 5.805, 10.6], [0.983, 0.876, 16.211], [8.52, 0.087, 17.559], [8.322, 4.072, 14.339], [8.97, 1.273, 15.475], [3.338, 5.555, 13.322], [0.483, 3.005, 15.276], [5.516, 4.998, 17.192], [0.036, 4.819, 16.635]]}, "notes_on_the_results": {"known_limit": "Where our DFT code holds a lanthanide's 4f shell in the core, it uses pslibrary's PAW files with an added f projector. That projector was set by agreement with VASP, so a repeat in VASP isn't wholly independent. "}, "run_times": ["melt and quench of 2 cells with the learned potential PET-MAD, 64 runs (163 atoms): 2,687 to 6,973 s each on 4 vCPUs (AMD EPYC, Intel Xeon).", "r²SCAN relaxation in our DFT code, 128 runs (163 atoms): 160 to 1,145 s each on 16 vCPUs (AMD EPYC, Intel Xeon).", "HSE06 single point in our DFT code, 4 runs (163 atoms): 549 to 961 s each on 16 vCPUs (AMD EPYC, Intel Xeon)."]}